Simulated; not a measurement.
{"series": "Single impacts of Ar at 50 eV on GaN(0001), with three Cl for every four top Ga atoms, along the normal", "what_changes": "the aim", "about": "These values are gathered from the members' own records, and the series may have further members that aren't given here. A pair of members is compared in the methods that have both. The methods disagree on it if two put it in opposite orders, each by more than any stated margin, and it's otherwise too close to tell if one is within that margin. Signs are counted likewise. A percentage is null where the mean size is within the margin. Agreement between methods doesn't show that they're right.", "quantities": [{"quantity": "the share of its energy that the projectile takes away, in %", "methods_and_checks": ["Each value is from one trajectory of a neutral atom into a slab at rest, by Born–Oppenheimer dynamics in VASP in the functional that is named. It hasn't been checked against measurements. The periodic cells are small, which can change what leaves and the damage. Such cells were tested against much larger ones with Ar, on a learned potential. Where either cell lost an atom off its top, both lost as many in about 70%. The counts of broken bonds differed by 28% of their mean. Bonds are judged by distance."], "members": [{"member": "a point 0.1 Å from the highest Ga atom", "note": "It's left out, since recoils collided across the periodic cell's side. Its own record lists a doubt."}, {"member": "a point 0.1 Å from the highest atom, which is Cl", "note": "In r²SCAN: The Ar is reflected, and keeps 2.20 eV (4.4% of its energy). Knocked off the top: Cl. Its own record lists a doubt.", "r²SCAN": 4.4}, {"member": "a point 0.1 Å from the middle of the widest gap between the top atoms", "note": "In r²SCAN: The Ar is reflected, and keeps 0.43 eV (0.9% of its energy). Knocked off the top: GaCl and N₂. Its own record lists a doubt.", "r²SCAN": 0.9}, {"member": "point 1 of an evenly scattered sequence", "note": "In r²SCAN: The Ar is reflected, and keeps 7.56 eV (15.1% of its energy). Knocked off the top: Cl. Its own record lists a doubt.", "r²SCAN": 15.1, "PBEsol": 12.8, "RPBE": 15.0}, {"member": "point 2 of an evenly scattered sequence", "note": "It's left out, since recoils collided across the periodic cell's side. Its own record lists a doubt."}]}, {"quantity": "the projectile's greatest depth beneath the host's highest atom, in Å", "methods_and_checks": ["Each value is from one trajectory of a neutral atom into a slab at rest, by Born–Oppenheimer dynamics in VASP in the functional that is named. It hasn't been checked against measurements."], "members": [{"member": "a point 0.1 Å from the highest Ga atom", "note": "Its own record lists a doubt.", "r²SCAN": -1.14}, {"member": "a point 0.1 Å from the highest atom, which is Cl", "note": "Its own record lists a doubt.", "r²SCAN": -2.98}, {"member": "a point 0.1 Å from the middle of the widest gap between the top atoms", "note": "Its own record lists a doubt.", "r²SCAN": -0.19}, {"member": "point 1 of an evenly scattered sequence", "note": "Its own record lists a doubt.", "r²SCAN": -0.72, "PBEsol": -0.82, "RPBE": -0.68}, {"member": "point 2 of an evenly scattered sequence", "note": "Its own record lists a doubt.", "r²SCAN": -1.15}]}, {"quantity": "the greatest kinetic energy of any of the slab's atoms, in eV", "methods_and_checks": ["Each value is from one trajectory of a neutral atom into a slab at rest, by Born–Oppenheimer dynamics in VASP in the functional that is named. It hasn't been checked against measurements."], "members": [{"member": "a point 0.1 Å from the highest Ga atom", "note": "Its own record lists a doubt.", "r²SCAN": 26.92}, {"member": "a point 0.1 Å from the highest atom, which is Cl", "note": "Its own record lists a doubt.", "r²SCAN": 28.83}, {"member": "a point 0.1 Å from the middle of the widest gap between the top atoms", "note": "Its own record lists a doubt.", "r²SCAN": 13.52}, {"member": "point 1 of an evenly scattered sequence", "note": "Its own record lists a doubt.", "r²SCAN": 10.84, "PBEsol": 14.66, "RPBE": 9.45}, {"member": "point 2 of an evenly scattered sequence", "note": "Its own record lists a doubt.", "r²SCAN": 26.79}]}, {"quantity": "the potential energy at the step with the greatest force on the projectile, in eV", "methods_and_checks": ["Single points in VASP on structures from one r²SCAN trajectory for each member, counted from the slab at rest and the projectile far away. All the methods share those structures, and what an impact leaves is partly chance, so their agreement doesn't make a jump between members a trend. No such energy has been checked against a measurement."], "members": [{"member": "a point 0.1 Å from the highest Ga atom", "note": "Its own record lists a doubt.", "r²SCAN": 25.74, "r²SCAN+rVV10": 25.5, "PBEsol": 24.68, "RPBE": 26.77}, {"member": "a point 0.1 Å from the highest atom, which is Cl", "note": "Its own record lists a doubt.", "r²SCAN": 26.23, "r²SCAN+rVV10": 26.06, "PBEsol": 24.95, "RPBE": 26.18}, {"member": "a point 0.1 Å from the middle of the widest gap between the top atoms", "note": "Its own record lists a doubt.", "r²SCAN": 22.55, "r²SCAN+rVV10": 22.29, "PBEsol": 21.39, "RPBE": 23.36}, {"member": "point 1 of an evenly scattered sequence", "note": "Its own record lists a doubt.", "r²SCAN": 18.0, "r²SCAN+rVV10": 17.74, "PBEsol": 16.92, "RPBE": 18.98}, {"member": "point 2 of an evenly scattered sequence", "note": "Its own record lists a doubt.", "r²SCAN": 25.14, "r²SCAN+rVV10": 24.9, "PBEsol": 24.09, "RPBE": 26.21}], "agreement": {"margin": 0.2, "all methods": {"on_each_member's_sign": {"agree": 5, "disagree": 0}, "on_each_pair's_order": {"agree": 8, "disagree": 1, "too_close_to_tell": 1}}, "r²SCAN+rVV10 against r²SCAN": {"on_each_member's_sign": {"agree": 5, "disagree": 0}, "on_each_pair's_order": {"agree": 10, "disagree": 0}, "mean_difference": -0.234, "mean_absolute_difference_as_percent_of_the_mean_size": 1.0, "mean_absolute_difference_in_changes_between_members_as_percent_of_their_mean_size": 1.0}, "PBEsol against r²SCAN": {"on_each_member's_sign": {"agree": 5, "disagree": 0}, "on_each_pair's_order": {"agree": 10, "disagree": 0}, "mean_difference": -1.13, "mean_absolute_difference_as_percent_of_the_mean_size": 4.8, "mean_absolute_difference_in_changes_between_members_as_percent_of_their_mean_size": 2.8}, "RPBE against r²SCAN": {"on_each_member's_sign": {"agree": 5, "disagree": 0}, "on_each_pair's_order": {"agree": 8, "disagree": 1, "too_close_to_tell": 1}, "mean_difference": 0.768, "mean_absolute_difference_as_percent_of_the_mean_size": 3.3, "mean_absolute_difference_in_changes_between_members_as_percent_of_their_mean_size": 12.5}}}]}